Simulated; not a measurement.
{"subject": "A step of wet etching: the Al–O bond of AlCl₂(H₂O)–OAl(OH)₂(H₂O), attacked in water by HCl, with 3 further water molecules", "context": "The cluster is a free molecule that stands for one site of Al₂O₃, with no lattice to hold it. A metal starts with at most four neighbours here, fewer than it has in many solids, and so may react far more easily than its film. Its levels include its uptake of water, which is taken to be fast, so they aren't like for like with a nonmetal's. It can take up only the case's own few waters, which it shares with any second metal, so it may still have too few. The etchant is met in hydrochloric acid and the SC-2 clean. Clusters and etchants are crossed systematically, so this needn't be a workable etch, and one step's rate isn't a film's etch rate.", "cluster_smiles": "[OH][Al]([OH])(<-[OH2])[O:2][Al:1](<-[OH2])([Cl])[Cl]", "etchant_smiles": "[ClH:3]", "numbered_atoms": "1 is the centre, 2 leaves it, and 3 or an atom like it attacks. Protons on N, O, S and halogens are free to move, so the names are of the starting forms.", "total_charge": 0, "method": {"search": "A learned potential (OrbMol-v2), with a correction for the solvent that we fitted to DFT, searched at random for the complexes, intermediates and saddles, with protons passing directly or by way of the other molecules. It kept only paths on which the named etchant breaks the named bond, though a water may bind the centre too, and which leave the cluster's other bonds whole. So an attack by another of the molecules, on another bond or on a capping group may be faster. It also left out structures with a further bridge to a metal, which can be much lower. Most of that search ran on a quicker network that we taught to copy the potential, which then refined the lowest. A second search tried more of the waters on each metal, and other ways of sharing them and their protons, at the minima and saddles of the likelier paths, and a third did so again at those that then seemed to decide the barrier. DFT converged those that seemed clearly lower, and ωB97M-V chose among them. B3LYP-D4 binds each of a metal's ligands about 10 kJ/mol more weakly than ωB97M-V. That, and its liking for H₃O⁺, were then allowed for in choosing those forms, the paths and the side wells. All structures are closed shells, so no path by way of radicals, or of the solid's own electrons and holes, was searched.", "structures_and_vibrations": "B3LYP-D4 in PySCF, in a C-PCM continuum of water with SMD's radii (but at least 2 Å for metals), then converged the lowest candidates, followed each saddle downhill to both its ends by relaxations in short steps, and gave the vibrations, by differences of its forces. Its basis is def2-SVP on H to F, and def2-TZVP on heavier atoms without the main groups' f functions, with diffuse functions on N, chalcogens and halogens. Every structure, vibration and energy here is from DFT or beyond. ", "energies": "Final energies are single points by PySCF, in the def2-TZVPD basis with density fitting, in SMD's continuum of water at 25 °C, with SMD18's radii for Br and I and at least 2 Å for each metal. Elements past Kr have def2's scalar-relativistic core potentials, and there is no other relativity, no spin–orbit coupling and no counterpoise correction. The second continuum is C-PCM, with 1.2 times the van der Waals radii (1.32 Å for H, and at least 2.4 Å for metals) and no surface tensions. The values in a vacuum are on the same structures. There most ions with two or more negative charges don't bind their last electrons, which only the basis holds in. CCSD(T) is a composite estimate of its basis limit in a vacuum, with ωB97M-V's solvation energy added: Hartree–Fock in quadruple zeta, MP2's correlation extrapolated from triple and quadruple zeta (both by PySCF), and Psi4's DLPNO-CCSD(T) less its local MP2 in triple zeta, with its normal cut-offs, but for a tight one on pairs and looser ones on triples. The bases are jun-cc-pV(n+d)Z for H, B to F and Al to Cl, cc-pwCVnZ for the d block, and aug-cc-pwCVnZ less its highest diffuse shell for the heavier p block, with core potentials from Cu on. The d block's outer cores and the heavier p block's d shells are correlated, and other cores are frozen. On 14 small reactions of ours, the local approximation was 0.014 eV (0.6% of their mean size) from canonical CCSD(T) on average, and at most 0.04 eV (3%), and bound every complex a little too weakly.", "charges_and_bond_orders": "Charges, Wiberg's bond orders (both in intrinsic atomic orbitals) and frontier levels are ωB97M-V's in SMD. Atoms are numbered by their lines in that point's own structure, and angles are in degrees.", "free_energies": "A free energy adds to each method's energy the zero-point and thermal terms of a rigid rotor and harmonic oscillator, with Grimme's free-rotor entropy for soft modes, at 1 mol/L. Each state is the lowest arrangement that was found for it, with no symmetry number or entropy of conformers, so values are for one bond. Changes of conformer and of hydrogen bonds, the moves of protons away from an intermediate's centre or within the reactants' and products' complexes, and a metal's uptake of water are all taken to be fast.", "barriers_and_rates": "The barrier is the largest rise in free energy along the path, from the separate reactants, their complex, or any intermediate that is reached before that rise's top. B3LYP-D4, with estimated thermal terms, judges which minima off the path are so reached. But where such a minimum seemed deep enough to raise the barrier, and its way in lay within about 30 kJ/mol of that top, ωB97M-V at 25 °C settles it for all methods. Every method's barrier is along the path that is lowest by ωB97M-V, which needn't be its own lowest. Rates are Eyring's, with no tunnelling or recrossing. The continuum is that of pure water at 25 °C at every temperature, which is a rough stand-in for a hot or concentrated bath, and its own entropy is counted in the energy. Bringing molecules together costs a gas's entropy here, so a barrier from the separate reactants probably grows too fast with temperature, by roughly 15 kJ/mol in 100 K, and these rates give no reliable activation energy."}, "known_errors": "These calculations missed their check against measurements, in every method. On 31 measured rates of molecules in water, ωB97M-V's barriers are 13 kJ/mol (17%) off on average, which is over a hundredfold in rate. It orders 49 of 53 clearly different pairs of molecules' rates rightly, but its differences are about as far off as the measured ones are large. Against 19 etch rates of Si, Ge and their compounds, each taken as one site's barrier, it's 27 kJ/mol (30%) off, and orders only 16 of 21 clear pairs rightly, so it doesn't predict selectivities. Its 22 activation energies are 30 kJ/mol (51%) too low on average. No molecule tested an oxidation, fluoride's attack on Si, or any bond of Si or Ge but Si–O, and nothing tested HfO₂, ZrO₂, a low-k film or any III–V compound but AlN. For metals, ωB97M-V's barriers are 15 kJ/mol (29%) too low on average for eight exchanges on dissolved Al and Ga. Against nine etch rates of metals' oxides they are 44 (54%) too low, and order only 8 of 14 clear pairs rightly. In our own tests, three new searches in place of the one, with an earlier and less thorough way of following them up, moved 102 barriers by 4 kJ/mol (6%) on average, 13 of them by over 10, and by at most 26. Converging and vibrating the structures again in a triple-zeta basis on every atom moved 21 smaller cases' barriers by 1.2 kJ/mol (1.4%) on average, and by at most 4. The forces leave out the grid's response. Adding it, on a finer grid, moved 34 structures' free energies by 0.3 kJ/mol on average (0.4% of a typical barrier), and by at most 3.", "separate_reactants": {"about": "The zero of every level is the cluster alone at 1 mol/L, and the etchant together with its waters at 1 mol/L, each in the continuum. That leaves out the coming together of Cl⁻ and H₃O⁺ from a dilute bath, whose free energy is +22 kJ/mol by ωB97M-V at 1 mol/L, from three waters round each. The cluster's form has OH(Al) and OH(Al)(Al) in place of the named form's O(Al)(Al) and OH₂(Al), since none was found that is clearly lower by ωB97M-V. Its metal has taken up no more water there, so the other levels include any that it then binds.", "cluster": {"centre": "Al6", "centre's_charge": 1.28, "centre's_neighbours": [{"atoms": "Al6–O5", "group": "OH(Al), which leaves", "length_ang": 1.819, "bond_order": 0.43, "charge": -0.89, "hydrogen_bonds_accepted": 0}, {"atoms": "Al6–O7", "group": "OH", "length_ang": 1.75, "bond_order": 0.56, "charge": -0.91, "hydrogen_bonds_accepted": 1, "angle_from_the_leaving_atom": 100}, {"atoms": "Al6–Cl8", "group": "Cl", "length_ang": 2.155, "bond_order": 0.81, "charge": -0.46, "hydrogen_bonds_accepted": 0, "angle_from_the_leaving_atom": 110}, {"atoms": "Al6–Cl9", "group": "Cl", "length_ang": 2.153, "bond_order": 0.81, "charge": -0.46, "hydrogen_bonds_accepted": 0, "angle_from_the_leaving_atom": 108}], "highest_filled_eV": -10.762, "lowest_empty_eV": 0.358, "imaginary_modes_counted_as_real_per_cm": ["12i"]}, "etchant_with_its_waters": {"molecules": "Cl⁻ + H₃O⁺ + 2 H₂O", "highest_filled_eV": -9.665}}, "mechanism": "binding first: the metal takes a new group, beside its waters or in place of one, and the bond breaks afterwards", "lowest_path_found": [{"point": "the reactants' complex", "molecules": "Al₂H₁₁O₇Cl₂⁺ + Cl⁻ + H₂O", "free_energy_at_25_C_kJ_per_mol": {"ωB97M-V": -52.2, "PBE0-D3(BJ)": -39.8, "r²SCAN-D4": -47.2, "LC-ωPBE-D3(BJ)": -48.0, "ωB97M-V in C-PCM": -64.2}, "energy_without_thermal_terms_by_ωB97M-V_kJ_per_mol": -127.9, "centre": "Al6", "centre's_charge": 1.25, "centre's_neighbours": [{"atoms": "Al6–O5", "group": "OH(Al), which leaves", "length_ang": 1.788, "bond_order": 0.47, "charge": -0.9, "hydrogen_bonds_accepted": 0}, {"atoms": "Al6–O7", "group": "OH", "length_ang": 1.746, "bond_order": 0.57, "charge": -0.93, "hydrogen_bonds_accepted": 1, "angle_from_the_leaving_atom": 103}, {"atoms": "Al6–Cl8", "group": "Cl", "length_ang": 2.152, "bond_order": 0.82, "charge": -0.46, "hydrogen_bonds_accepted": 0, "angle_from_the_leaving_atom": 111}, {"atoms": "Al6–Cl9", "group": "Cl", "length_ang": 2.182, "bond_order": 0.75, "charge": -0.47, "hydrogen_bonds_accepted": 1, "angle_from_the_leaving_atom": 107}]}, {"point": "saddle 1", "what": "Between the two ends of its descents, Al6–Cl10 forms and H18 moves from O3 to O7.", "unstable_mode_per_cm": "515i", "that_mode_mostly_changes": ["O3–H18", "O7–H18"], "free_energy_at_25_C_kJ_per_mol": {"ωB97M-V": -24.9, "PBE0-D3(BJ)": -7.9, "r²SCAN-D4": -17.8, "LC-ωPBE-D3(BJ)": -21.3, "ωB97M-V in C-PCM": -39.7}, "energy_without_thermal_terms_by_ωB97M-V_kJ_per_mol": -92.2, "centre": "Al6", "centre's_charge": 1.1, "centre's_neighbours": [{"atoms": "Al6–O5", "group": "OH(Al), which leaves", "length_ang": 1.83, "bond_order": 0.45, "charge": -0.88, "hydrogen_bonds_accepted": 0}, {"atoms": "Al6–O7", "group": "OH₂", "length_ang": 1.875, "bond_order": 0.41, "charge": -0.83, "hydrogen_bonds_accepted": 0, "angle_from_the_leaving_atom": 87}, {"atoms": "Al6–Cl8", "group": "Cl", "length_ang": 2.229, "bond_order": 0.71, "charge": -0.51, "hydrogen_bonds_accepted": 0, "angle_from_the_leaving_atom": 127}, {"atoms": "Al6–Cl9", "group": "Cl", "length_ang": 2.211, "bond_order": 0.74, "charge": -0.5, "hydrogen_bonds_accepted": 0, "angle_from_the_leaving_atom": 118}, {"atoms": "Al6–Cl10", "group": "Cl", "length_ang": 2.446, "bond_order": 0.5, "charge": -0.57, "hydrogen_bonds_accepted": 1, "angle_from_the_leaving_atom": 85}], "other_changing_bonds": [{"atoms": "O3–H18", "length_ang": 1.21, "bond_order": 0.41}, {"atoms": "O7–H18", "length_ang": 1.198, "bond_order": 0.42}]}, {"point": "intermediate 1", "what": "an intermediate with the bond whole, and a new group other than water on the metal", "molecules": "Al₂H₁₁O₇Cl₃ + H₂O", "free_energy_at_25_C_kJ_per_mol": {"ωB97M-V": -34.5, "PBE0-D3(BJ)": -15.1, "r²SCAN-D4": -20.8, "LC-ωPBE-D3(BJ)": -28.7, "ωB97M-V in C-PCM": -56.0}, "energy_without_thermal_terms_by_ωB97M-V_kJ_per_mol": -112.0, "centre": "Al6", "centre's_charge": 1.09, "centre's_neighbours": [{"atoms": "Al6–O5", "group": "OH(Al), which leaves", "length_ang": 1.906, "bond_order": 0.37, "charge": -0.89, "hydrogen_bonds_accepted": 0}, {"atoms": "Al6–O3", "group": "OH₂", "length_ang": 1.972, "bond_order": 0.33, "charge": -0.71, "hydrogen_bonds_accepted": 0, "angle_from_the_leaving_atom": 87}, {"atoms": "Al6–O7", "group": "OH₂", "length_ang": 1.962, "bond_order": 0.34, "charge": -0.73, "hydrogen_bonds_accepted": 0, "angle_from_the_leaving_atom": 89}, {"atoms": "Al6–Cl8", "group": "Cl", "length_ang": 2.301, "bond_order": 0.63, "charge": -0.56, "hydrogen_bonds_accepted": 0, "angle_from_the_leaving_atom": 174}, {"atoms": "Al6–Cl9", "group": "Cl", "length_ang": 2.37, "bond_order": 0.55, "charge": -0.53, "hydrogen_bonds_accepted": 1, "angle_from_the_leaving_atom": 92}, {"atoms": "Al6–Cl10", "group": "Cl", "length_ang": 2.322, "bond_order": 0.61, "charge": -0.57, "hydrogen_bonds_accepted": 0, "angle_from_the_leaving_atom": 87}]}, {"point": "saddle 2", "what": "Between the two ends of its descents, Al6–O5 breaks.", "unstable_mode_per_cm": "67i", "that_mode_mostly_changes": ["O5–Al6"], "free_energy_at_25_C_kJ_per_mol": {"ωB97M-V": 8.8, "PBE0-D3(BJ)": 28.2, "r²SCAN-D4": 19.9, "LC-ωPBE-D3(BJ)": 14.7, "ωB97M-V in C-PCM": -3.6}, "energy_without_thermal_terms_by_ωB97M-V_kJ_per_mol": -65.4, "centre": "Al6", "centre's_charge": 1.08, "centre's_neighbours": [{"atoms": "Al6–O5", "group": "OH(Al), which leaves", "length_ang": 3.024, "bond_order": 0.08, "charge": -0.97, "hydrogen_bonds_accepted": 0}, {"atoms": "Al6–O7", "group": "OH", "length_ang": 1.765, "bond_order": 0.54, "charge": -0.89, "hydrogen_bonds_accepted": 2, "angle_from_the_leaving_atom": 72}, {"atoms": "Al6–Cl8", "group": "Cl", "length_ang": 2.188, "bond_order": 0.73, "charge": -0.46, "hydrogen_bonds_accepted": 1, "angle_from_the_leaving_atom": 78}, {"atoms": "Al6–Cl9", "group": "Cl", "length_ang": 2.166, "bond_order": 0.77, "charge": -0.47, "hydrogen_bonds_accepted": 0, "angle_from_the_leaving_atom": 76}, {"atoms": "Al6–Cl10", "group": "Cl", "length_ang": 2.196, "bond_order": 0.74, "charge": -0.5, "hydrogen_bonds_accepted": 0, "angle_from_the_leaving_atom": 177}]}, {"point": "the products' complex", "molecules": "AlH₆O₃Cl₃ + AlH₇O₅", "free_energy_at_25_C_kJ_per_mol": {"ωB97M-V": -15.6, "PBE0-D3(BJ)": 3.6, "r²SCAN-D4": -5.3, "LC-ωPBE-D3(BJ)": -10.7, "ωB97M-V in C-PCM": -33.5}, "energy_without_thermal_terms_by_ωB97M-V_kJ_per_mol": -88.5, "centre": "Al6", "centre's_charge": 1.1, "centre's_neighbours": [{"atoms": "Al6–O5", "group": "OH(Al), which leaves", "length_ang": 6.258, "bond_order": 0, "charge": -0.99, "hydrogen_bonds_accepted": 0}, {"atoms": "Al6–O7", "group": "OH₂", "length_ang": 1.894, "bond_order": 0.39, "charge": -0.74, "hydrogen_bonds_accepted": 0}, {"atoms": "Al6–Cl8", "group": "Cl", "length_ang": 2.296, "bond_order": 0.64, "charge": -0.56, "hydrogen_bonds_accepted": 0}, {"atoms": "Al6–Cl9", "group": "Cl", "length_ang": 2.362, "bond_order": 0.54, "charge": -0.54, "hydrogen_bonds_accepted": 1}, {"atoms": "Al6–Cl10", "group": "Cl", "length_ang": 2.33, "bond_order": 0.59, "charge": -0.58, "hydrogen_bonds_accepted": 0}, {"atoms": "Al6–O11", "group": "OH₂", "length_ang": 1.997, "bond_order": 0.32, "charge": -0.69, "hydrogen_bonds_accepted": 0}, {"atoms": "Al6–O12", "group": "OH₂", "length_ang": 1.925, "bond_order": 0.36, "charge": -0.73, "hydrogen_bonds_accepted": 0}]}], "barrier": {"at_25_C_kJ_per_mol": {"ωB97M-V": 61.0, "PBE0-D3(BJ)": 68.0, "r²SCAN-D4": 67.1, "LC-ωPBE-D3(BJ)": 62.7, "ωB97M-V in C-PCM": 60.6}, "range_over_the_methods_kJ_per_mol": 7.4, "that_range_as_percent_of_ωB97M-V's_barrier": 12, "by_ωB97M-V_it_runs": "from the reactants' complex to saddle 2", "its_parts_by_ωB97M-V_kJ_per_mol": {"energy_in_a_vacuum": 74.2, "the_continuum": -11.7, "zero_point_energy": -1.8, "thermal_enthalpy": 0.1, "minus_T_times_entropy": 0.2}, "the_same_rise_by_the_structures'_B3LYP-D4_kJ_per_mol": 71.2}, "rates": [{"celsius": 25, "barrier_by_ωB97M-V_kJ_per_mol": 61.0, "log10_of_the_rate_per_second_with_1_mol_per_L_of_etchant_with_its_parts_together": {"ωB97M-V": 2.1, "PBE0-D3(BJ)": 0.9, "r²SCAN-D4": 1.0, "LC-ωPBE-D3(BJ)": 1.8, "ωB97M-V in C-PCM": 2.2}}, {"celsius": 80, "barrier_by_ωB97M-V_kJ_per_mol": 61.0, "log10_of_the_rate_per_second_with_1_mol_per_L_of_etchant_with_its_parts_together": {"ωB97M-V": 3.9, "PBE0-D3(BJ)": 2.8, "r²SCAN-D4": 3.0, "LC-ωPBE-D3(BJ)": 3.6, "ωB97M-V in C-PCM": 3.9}}], "net_reaction": {"about": "That bond's reaction with the neutral reagent, between separate molecules in the continuum with no explicit water, each at 1 mol/L but for water, which is pure. The form of [OH][Al]([OH])(<-[OH2])[O][Al](<-[OH2])([Cl])[Cl] that is used has OH(Al) and OH(Al)(Al) in place of the named form's O(Al)(Al) and OH₂(Al), since none was found that is clearly lower by ωB97M-V. Against eight measured equilibria, ωB97M-V's net reactions are 28 kJ/mol (109%) too favourable for the four in which HF replaces a borate's OH, and 6 (47%) off on average for the rest.", "smiles": "Cl + [OH][Al]([OH])(<-[OH2])[O][Al](<-[OH2])([Cl])[Cl] >> [OH2]->[Al]([Cl])([Cl])[Cl] + [OH][Al]([OH])([OH])<-[OH2]", "free_energy_at_25_C_kJ_per_mol": {"ωB97M-V": 11.7, "PBE0-D3(BJ)": 14.0, "r²SCAN-D4": 17.6, "LC-ωPBE-D3(BJ)": 14.1, "CCSD(T)": 10.2, "ωB97M-V in C-PCM": 26.0}, "energy_without_thermal_terms_by_ωB97M-V_kJ_per_mol": 22.1}, "starts_in_the_search": 11145, "series": ["MCl₂(H₂O)–OM(OH)₂(H₂O), in which what changes is the element M", "AlCl₂(H₂O)–OAl(OH)₂(H₂O) with each etchant"], "structures_ang": {"the separate cluster": ["O -2.290 -1.259 1.326", "Al -0.716 -0.586 1.120", "O -0.046 -0.225 2.669", "O 0.404 -1.656 0.121", "O -0.722 0.831 -0.040", "Al 0.448 1.395 -1.314", "O 1.242 -0.122 -1.676", "Cl 1.769 2.876 -0.476", "Cl -0.681 2.215 -2.953", "H -2.800 -1.521 0.548", "H 0.825 0.193 2.715", "H 0.880 -1.161 -0.658", "H 1.033 -2.251 0.562", "H 2.134 -0.154 -2.049", "H -1.479 1.426 0.107"], "the reactants' complex": ["O 1.904 0.684 1.088", "Al 0.817 -0.745 0.265", "O -0.284 -2.107 -0.561", "O 1.865 -0.496 -1.420", "O -0.355 0.605 -0.433", "Al -1.504 0.658 -1.801", "O -2.231 -0.929 -1.761", "Cl -2.906 2.272 -1.555", "Cl -0.315 0.950 -3.608", "Cl 0.347 3.273 1.040", "O -1.628 1.366 2.558", "O 1.933 -2.023 0.817", "O -0.309 -0.776 1.828", "H 2.796 0.797 0.722", "H -1.097 -1.806 -1.081", "H 2.379 -1.261 -1.729", "H 1.433 -0.109 -2.205", "H -0.838 0.037 2.113", "H -2.669 -1.294 -2.542", "H 0.185 -2.761 -1.104", "H -1.100 2.082 2.131", "H -2.496 1.405 2.126", "H 2.683 -1.742 1.354", "H -0.197 1.493 -0.025", "H 1.512 1.600 1.157", "H 0.072 -1.176 2.625"], "saddle 1": ["O 0.779 -2.074 0.074", "Al 1.121 -0.165 0.462", "O 1.373 1.675 0.571", "O 1.797 -0.680 2.041", "O -0.702 0.072 1.013", "Al -2.081 1.198 0.590", "O -0.838 2.600 0.647", "Cl -2.757 1.780 -1.453", "Cl -3.331 1.962 2.246", "Cl -3.407 -0.853 0.447", "O 0.547 0.042 -1.450", "O -1.289 -1.913 -1.604", "O 2.921 -0.359 -0.402", "H -0.004 -2.276 -0.502", "H 1.970 2.091 -0.067", "H -0.188 -0.563 -1.728", "H 1.998 0.043 2.647", "H 0.301 2.236 0.576", "H 3.560 -0.906 0.085", "H 0.278 0.940 -1.701", "H -2.082 -1.661 -1.075", "H -1.061 -0.772 1.330", "H -1.599 -2.481 -2.326", "H -0.995 3.346 0.052", "H 2.964 -0.637 -1.331", "H 0.724 -2.645 0.857"], "intermediate 1": ["O 0.624 -1.936 -1.160", "Al 1.572 -0.512 -0.193", "O -2.219 0.429 -0.451", "O 2.496 0.874 0.923", "O 0.076 -0.146 0.784", "Al -1.138 1.314 0.942", "O -0.211 2.184 -0.553", "Cl -2.686 3.016 0.921", "Cl 0.319 2.467 2.413", "Cl -2.198 0.118 2.627", "O -1.993 -2.231 -0.661", "O 1.560 0.619 -1.570", "O 2.825 -1.689 0.162", "H 1.054 -2.806 -1.174", "H -2.199 -0.564 -0.513", "H -2.523 -2.665 -1.349", "H 3.169 1.429 0.497", "H -3.148 0.707 -0.487", "H 3.570 -1.374 0.691", "H -2.187 -2.713 0.161", "H 0.504 1.644 -1.044", "H -0.246 -0.866 1.349", "H 1.249 0.257 -2.411", "H 0.181 3.045 -0.338", "H -0.345 -2.087 -0.990", "H 1.895 1.483 1.424"], "saddle 2": ["O 1.902 0.337 -2.370", "Al 1.167 0.282 -0.730", "O -0.377 -0.776 -1.358", "O 0.162 1.966 -1.005", "O 0.635 0.195 0.980", "Al -1.491 -1.650 2.085", "O -2.106 -0.940 0.591", "Cl 0.190 -3.023 1.806", "Cl -1.164 -0.211 3.669", "Cl -3.116 -2.946 2.792", "O 2.800 1.311 -0.165", "O -2.187 1.780 0.181", "O 2.099 -1.439 -0.292", "H 1.457 -0.176 -3.055", "H -0.807 -0.496 -2.181", "H 0.054 2.239 -1.929", "H -0.752 1.972 -0.581", "H 2.285 -2.038 -1.033", "H -1.095 -0.863 -0.658", "H -2.963 -1.284 0.296", "H 3.248 1.850 -0.837", "H 2.718 1.861 0.631", "H -2.210 2.253 1.027", "H 0.143 0.937 1.345", "H 1.602 -1.961 0.373", "H -2.195 0.820 0.419"], "the products' complex": ["O 0.068 0.777 1.831", "Al 1.710 0.254 1.364", "O 2.354 2.164 1.446", "O 1.953 0.143 -0.405", "O 3.015 -0.120 2.480", "Al -1.798 -0.537 -1.498", "O 0.061 -0.771 -1.779", "Cl -2.218 -2.217 -3.005", "Cl -1.873 -2.012 0.345", "Cl -2.020 1.171 -3.067", "O -3.748 -0.278 -1.155", "O -1.441 0.865 -0.227", "O 1.017 -1.607 1.374", "H -0.012 1.650 2.238", "H 1.952 2.806 0.837", "H 2.332 0.913 -0.849", "H 0.837 -0.383 -1.196", "H 1.575 -2.285 0.959", "H 3.314 2.311 1.401", "H 0.350 -1.608 -2.172", "H -4.262 0.067 -1.906", "H -4.246 -1.032 -0.796", "H 3.086 -1.035 2.779", "H -1.255 1.723 -0.640", "H 0.101 -1.752 1.026", "H -0.849 0.790 0.614"]}, "run_times": ["search by a learned potential (OrbMol-v2) plus a model of solvation (26 atoms): 697 s on 32 vCPUs (AMD EPYC).", "convergence of saddles, with the descents to their ends, by B3LYP-D4 in C-PCM water, in PySCF, 4 runs (26 atoms): 343 to 887 s each on 16 vCPUs (AMD EPYC).", "relaxation of the lowest candidates by B3LYP-D4 in C-PCM water, in PySCF, 6 runs (26 atoms): 114 to 691 s each on 16 vCPUs (AMD EPYC, Intel Xeon).", "search by a learned potential (OrbMol-v2) plus a model of solvation, 8 runs (11 to 26 atoms): 82 to 1,551 s each on 16 vCPUs (AMD EPYC, Intel Xeon).", "vibrations by B3LYP-D4 in C-PCM water, in PySCF, 8 runs (26 atoms): 596 to 1,088 s each on 32 vCPUs (AMD EPYC, Intel Xeon).", "def2-TZVPD single points in PySCF, in four functionals in SMD water, and in ωB97M-V also in C-PCM and a vacuum, 10 runs (26 atoms): 559 to 890 s each on 8 vCPUs (AMD EPYC, Intel Xeon).", "relaxation of the lowest candidates by B3LYP-D4 in C-PCM water, in PySCF, 2 runs (15 atoms): 186 to 209 s each on 8 vCPUs (AMD EPYC).", "vibrations by B3LYP-D4 in C-PCM water, in PySCF, 2 runs (15 atoms): 258 to 293 s each on 16 vCPUs (AMD EPYC).", "def2-TZVPD single points in PySCF, in four functionals in SMD water, and in ωB97M-V also in C-PCM and a vacuum, 6 runs (2 to 15 atoms): 9 to 371 s each on 4 vCPUs (AMD EPYC).", "relaxation of the lowest candidates by B3LYP-D4 in C-PCM water, in PySCF, 4 runs (2 to 11 atoms): 16 to 324 s each on 4 vCPUs (AMD EPYC).", "vibrations by B3LYP-D4 in C-PCM water, in PySCF, 4 runs (2 to 11 atoms): 7 to 184 s each on 4 vCPUs (AMD EPYC).", "search by a learned potential (OrbMol-v2) plus a model of solvation, 3 runs (2 to 10 atoms): 9 to 229 s each on 4 vCPUs (AMD EPYC)."]}